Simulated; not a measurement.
{"formula": "Ba4Ir", "space_group": "I4_1/amd", "property": "Mössbauer parameters", "of": {"nucleus": "193Ir"}, "method": {"name": "r²SCAN", "program": "dft", "known_error": "These runs use the DFT code's usual PAW data, as the ground state did."}, "notes": ["The hyperfine field rests on the calculated magnetic order, leaves out its orbital and dipolar parts, which can be as large, and isn't given as a value. It has hardly been tested at this nucleus, and may be several times off.", "Spin–orbit coupling is left out, which can move the gradients at and beside Ir. In our tests it moved some heavy elements' by next to nothing, and Bi's in Bi₂Se₃ by over half.", "The gradients are those of the magnetic state, whose order, uneven filling of the orbitals or slight distortion can give a site a gradient or an asymmetry that the structure's symmetry forbids.", "The remaining notes are on the crystal's structure and ground state.", "r²SCAN can give a metal moments that are too large, or that the real one lacks, and can choose the wrong order."], "caution": "The crystal's structure or ground state is in some doubt; see the notes after the results.", "structure": {"origin_choice": 2, "cell": {"a": 9.944, "c": 9.71}, "sites": [["Ba", "16h", 0, 0.0438, 0.1918], ["Ir", "4a", 0, 0.75, 0.125]], "relaxed_in": "r²SCAN", "starting_structure": "a calculated one, made by putting other elements into a structure from the Materials Project or the Crystallography Open Database and relaxing it with the learned potential PET-OMat"}, "values": {"sites": {"Ir": {"isomer_shift_mm_per_s": 2.5, "quadrupole_splitting_mm_per_s": -3.21, "Vzz_1e21_V_per_m2": -20.8, "asymmetry": 0, "Vzz_axis": "along c", "contact_hyperfine_field_T": null}}}, "ground_state": {"method": "r²SCAN", "program": "dft", "energy_above_hull_meV_per_atom": 28, "magnetic_order": "ferromagnetic", "kind_of_order_is_decided_in_this_method": false}, "notes_on_the_results": {"notes": ["The parameters are for atoms at rest. Velocities are for the γ ray of 73 keV. The splitting has the sign of eQVzz, for the ground level's tabulated quadrupole moment Q of +751 mb (Stone, IAEA, INDC(NDS)-0833, 2021).", "At Ir the calculation gives a contact hyperfine field of +10.1 T, counted as positive along the crystal's net spin moment.", "The isomer shift is against Ir metal, from the density at the nucleus by a straight line that is fitted to the measured shifts of 7 sites. So few sites make the known error itself unsure, and five of them are complex ions, which we calculated in salts of our own choice.", "The remaining notes are on the crystal's structure and ground state.", "The crystal lies 28 meV per atom above another structure of this formula, one from OQMD in space group Cmmm.", "The magnetic order is undecided, since no order with opposed spins was tried."]}, "run_times": {"this_property": ["r²SCAN single point with electric field gradients (10 atoms, 864 k-points, spin-polarised): 3.0 min on 16 vCPUs (Intel Xeon).", "r²SCAN single point with electric field gradients on a coarser k-mesh as a check (10 atoms, 8×8×8 k-mesh, spin-polarised): 6.2 min on 4 vCPUs (Intel Xeon).", "Together these used 72 vCPU-minutes."]}}